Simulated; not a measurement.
{"step": "Ga–H → bare Ga + H in a nearby bond, in a cell of charge +1", "site": "a dangling bond on Ga, backed by two As and one O", "place": "0.5 Å into the GaAs from interface 2, the lower cation-terminated (001) face of GaAs under Al₂O₃", "stack": "Al₂O₃ on Ga-terminated GaAs(001)", "series": ["H that leaves one passivated site, to end in a nearby bond (at H121, a dangling bond on Ga, backed by two As and one O) in a stack of Al₂O₃ on Ga-terminated GaAs(001), by the charge", "the step X–H → bare X + H in a nearby bond, in a cell of charge +1 (X is the site's own atom), at the dangling bonds in a stack of Al₂O₃ on Ga-terminated GaAs(001)"], "model": "The clean cell has 257 atoms and is 11.3 × 11.3 Å in the plane. It repeats 18 Å of GaAs and 13 Å of amorphous Al₂O₃, with no vacuum. The cell is a periodic stack of 18 Å of GaAs(001), at its own r²SCAN lattice in the plane, and 13 Å of amorphous Al₂O₃, of about 3.2 g/cm³. The channel's two faces have 31 Ga–O and 2 Ga–H bonds. The film has just enough oxygen to close every shell. The learned potentials NEP89 and PET-MAD melted the film and cooled it over about 140 ps, with restraints that kept the faces' chosen bonds, the layers and a small dipole, and kept it from crystallising. It was chosen from several such quenches for a clean gap and a weak field in the channel, in r²SCAN. r²SCAN made and undid 24 defects in it, to let it settle, and relaxed its atoms and its period. A real interface has many local structures, and this is only one model.", "method": "Plane-wave PAW DFT in our DFT code, with waves that fade out about a cutoff of 510 eV and end at 561, the one k-point (¼, ¼, ¼) and 0.01 eV of Gaussian smearing. A model of springs sketched routes for this step, with its possible partners and the sides from which they meet. A learned potential followed those, and proposed 3 routes. The meta-GGA r²SCAN took a single point at each one's top, and relaxed the ends of each, with all atoms free in a fixed lattice. It ran a climbing-image nudged elastic band of five inner images on 1 of them. The screened hybrid HSE06 then relaxed that route's ends and band again. The values in the double range-separated hybrid HISS are single points on HSE06's structures. A charge's periodic images are removed by this study's own solution of Komsa and Pasquarello's model for layered dielectrics. A band edge is the bulk's in the same functional, lined up by the potential in its layer. Every functional's start, top and end were solved with a search for lower electronic states. This is one step at one site of one model, and another mechanism can be lower. The energies have no vibrations, tunnelling or temperature.", "known_errors": "Against 10 measured activation energies of H₂'s reaction with dangling bonds and of the H's loss, with zero-point terms, HSE06 was 0.35 eV off on average (16% of their size). That missed our marks, but beat predicting no change between like cases. The others' mean misses were: HISS 0.36 eV (17%), r²SCAN 0.39 eV (18%). At the Si and Ge of a channel, its barriers counted from H₂ in the gas were on average 0.33 eV too low (21%), and its energies to free an H atom 0.48 eV too high (18%). Some of the measured barriers count from H₂ dissolved in the oxide, which could move that first error by 0.1 eV (6%) either way. Those are all in Si, SiGe, SiC or SiO₂, and no other material's, passivant's or step's energy was checked. This stack's HSE06 barrier for holes from GaAs into amorphous Al₂O₃, as a mean over its interfaces, is 0.04 eV (1%) under the median of 3 laboratories' measurements, which span 0.7 eV. This stack's HSE06 barrier for electrons from the valence edge of GaAs into amorphous Al₂O₃, as a mean over its interfaces, is 0.83 eV (24%) under the median of 2 laboratories' measurements. In 162 cases drawn at random, a wider search from another seed found a top over 0.1 eV lower in r²SCAN for 11, by up to 1.05 eV (65% of its barrier). In 124 cases, VASP's r²SCAN barrier on the same structures differed by 0.01 eV on average (0.9%).", "notes": ["In HSE06, HISS and r²SCAN the start has a hole in the stack's own bands, or on atoms further from the site. Its energy then may depend on this thin cell, so no barrier or reaction energy uses it."], "conventions": "The reaction energy is the end's less the start's. Each is this route's own local minimum, with the reactants or the products side by side, and their lowest form can lie well under it. Atoms keep their numbers in the clean stack, but for added ones and the site's own H, which follow those, and z runs across the layers. Each near atom is given in one periodic image, so a bond may cross the cell's edge. An IAO charge is an atom's charge in our DFT code's intrinsic atomic orbitals. This thin cell's gap is wider than the bulk's, so it can hold a carrier on atoms that it would leave in a thick layer.", "bonds_in_HSE06": {"broken": ["Ga1–As9"], "formed": ["As9–H258"]}, "reverse_barrier_eV": {"HSE06": 0.13, "HISS": 0.16, "r²SCAN": 0.12}, "eV over the neutral passivated site alone and a hole at the valence edge of GaAs": {"top": {"HSE06": 1.59, "HISS": 1.59, "r²SCAN": 1.76}, "end": {"HSE06": 1.46, "HISS": 1.43, "r²SCAN": 1.64}}, "paths": {"HSE06": {"distance_along_it_angstrom": [0.0, 0.43, 0.88, 1.28, 1.66, 2.13, 2.68], "uncorrected_energy_eV": [0.0, 0.05, 0.27, 0.75, 1.05, 1.29, 1.16], "lengths_angstrom": {"Ga1–As9": [2.46, 2.44, 2.46, 2.57, 2.74, 2.91, 3.27], "Ga1–H258": [1.56, 1.56, 1.55, 1.55, 1.57, 1.67, 1.93], "Ga2–H258": [4.38, 4.06, 3.66, 3.39, 3.18, 2.96, 2.86], "As9–H258": [3.35, 3.22, 2.95, 2.62, 2.3, 1.85, 1.57]}}, "r²SCAN": {"distance_along_it_angstrom": [0.0, 0.5, 0.97, 1.55, 2.05, 2.37, 2.64], "uncorrected_energy_eV": [0.0, 0.07, 0.37, 1.14, 1.43, 1.34, 1.31], "lengths_angstrom": {"Ga1–As9": [2.45, 2.44, 2.47, 2.72, 2.91, 3.08, 3.26], "Ga1–H258": [1.55, 1.55, 1.55, 1.56, 1.65, 1.82, 1.9], "Ga2–H258": [4.38, 3.99, 3.57, 3.22, 2.99, 2.88, 2.87], "As9–H258": [3.35, 3.17, 2.84, 2.36, 1.88, 1.63, 1.58]}}}, "hydrogen's_vibrations_in_r²SCAN": {"moving_atoms_with_all_others_held": ["H258"], "harmonic_modes_per_cm": {"start": [546, 638, 1950], "top": ["660i", 609, 1425], "end": [534, 744, 1625]}, "zero_point_energy_to_add_eV": {"barrier": {"H": -0.068, "D": -0.048}, "reverse_barrier": {"H": -0.054, "D": -0.038}, "reaction_energy": {"H": -0.014, "D": -0.01}}}, "electrons_in_HSE06": {"gap of GaAs, eV": 1.25, "start": {"iao_charges": {"H258": -0.13, "Ga1": 0.4, "Ga2": 0.64, "As9": -0.13}, "hirshfeld_spins": {"As92": 0.04, "As91": 0.03, "As74": 0.03, "As61": 0.03}}, "top": {"iao_charges": {"H258": -0.02, "Ga1": 0.49, "Ga2": 0.64, "As9": -0.02}, "hirshfeld_spins": {"As9": 0.29, "Ga1": 0.27, "As16": 0.06, "H258": 0.04}, "localised orbitals over the valence edge of GaAs": [{"eV": -0.44, "spin": "up", "filling": 1.0, "largest_shares": {"As9": 0.19, "Ga1": 0.15, "H258": 0.11, "As16": 0.06}}, {"eV": 0.68, "spin": "down", "filling": 0.0, "largest_shares": {"As9": 0.23, "Ga1": 0.19, "H258": 0.14, "As16": 0.06}}]}, "end": {"iao_charges": {"H258": -0.02, "Ga1": 0.47, "Ga2": 0.64, "As9": 0.04}, "hirshfeld_spins": {"Ga1": 0.41, "As16": 0.17, "As9": 0.08}, "localised orbitals over the valence edge of GaAs": [{"eV": -0.64, "spin": "up", "filling": 1.0, "largest_shares": {"Ga1": 0.18, "As16": 0.09, "H258": 0.04, "As9": 0.03}}, {"eV": 0.71, "spin": "down", "filling": 0.0, "largest_shares": {"Ga1": 0.31, "As16": 0.15, "H258": 0.09, "As9": 0.08}}]}}, "ends_in_HSE06": {"start": [{"atom": "H258", "bonds_angstrom": {"Ga1": 1.556}}, {"atom": "Ga1", "bonds_angstrom": {"H258": 1.556, "O117": 1.889, "As16": 2.44, "As9": 2.456}, "bond_angles_degrees": [102.5, 106.9, 107.8, 111.2, 113.7, 114.8]}, {"atom": "Ga2", "bonds_angstrom": {"O122": 1.79, "O118": 1.956, "As10": 2.368, "As9": 2.384}, "bond_angles_degrees": [98.1, 101.1, 102.2, 104.7, 120.6, 132.2]}, {"atom": "As9", "bonds_angstrom": {"Ga2": 2.384, "Ga18": 2.398, "Ga17": 2.434, "Ga1": 2.456}, "bond_angles_degrees": [96.4, 101.8, 110.7, 112.4, 115.7, 118.8]}], "end": [{"atom": "H258", "bonds_angstrom": {"As9": 1.566, "Ga1": 1.928}, "bond_angles_degrees": [138.7]}, {"atom": "Ga1", "bonds_angstrom": {"O117": 1.852, "H258": 1.928, "As16": 2.421}, "bond_angles_degrees": [100.3, 108.9, 116.0]}, {"atom": "Ga2", "bonds_angstrom": {"O122": 1.785, "O118": 1.945, "As10": 2.337, "As9": 2.392}, "bond_angles_degrees": [96.6, 101.9, 103.8, 110.2, 119.1, 126.0]}, {"atom": "As9", "bonds_angstrom": {"H258": 1.566, "Ga2": 2.392, "Ga18": 2.432, "Ga17": 2.442}, "bond_angles_degrees": [89.9, 102.8, 105.4, 106.5, 116.2, 128.2]}]}, "near_atoms_in_HSE06_angstrom": {"start": {"H258": [-1.13, -0.43, -1.22], "Ga1": [-0.47, -1.28, -0.1], "As9": [0.73, 0.13, 1.51], "O117": [0.62, -2.58, -0.93], "Ga2": [2.25, 1.7, 0.56], "O122": [1.12, 2.89, -0.17], "O173": [1.3, 1.43, -2.51], "Ga17": [-0.72, 1.77, 2.57], "Al166": [2.57, 0.31, -2.1], "O118": [3.37, 0.57, -0.58], "As16": [-2.05, -2.48, 1.33], "O183": [0.13, -0.84, -3.6], "Al238": [0.86, -2.38, -2.72], "Al195": [1.15, 3.17, -1.84], "Ga18": [2.18, -1.19, 2.88], "O126": [-3.6, 0.45, -1.75], "Al243": [0.3, 0.9, -3.85], "O250": [-1.22, 1.76, -3.64], "Ga4": [1.96, -3.71, -0.19], "O220": [-0.89, -3.04, -3.12], "Al230": [-2.88, 1.26, -3.21], "Al184": [-1.36, -1.65, -4.07], "Ga5": [4.66, -0.73, 0.07], "O232": [-2.83, -0.72, -3.83], "O128": [-3.47, -2.89, -1.92], "Ga8": [-3.28, -3.84, -0.26], "As10": [3.76, 3.24, 1.54], "Ga20": [2.08, 4.65, 2.61], "Ga21": [5.09, 1.77, 2.91]}, "top, those over 0.1 Å from the start": {"H258": [0.0, 0.0, 0.0], "Ga1": [-0.59, -1.55, -0.15], "As9": [0.78, 0.28, 1.66], "Ga17": [-0.79, 1.87, 2.63], "As16": [-2.12, -2.53, 1.38]}, "end, those over 0.1 Å from the start": {"H258": [0.25, -0.12, 0.34], "Ga1": [-0.76, -1.6, -0.37], "As9": [0.85, 0.35, 1.71], "O117": [0.62, -2.67, -0.99], "Ga2": [2.35, 1.8, 0.56], "Ga17": [-0.8, 1.89, 2.65], "As16": [-2.12, -2.54, 1.39], "As10": [3.82, 3.33, 1.56]}}, "run_times": ["r²SCAN relaxation in our DFT code (257 atoms): 99 s on 16 vCPUs (AMD EPYC).", "r²SCAN single point with a search for lower states in our DFT code (257 atoms): 109 s on 32 vCPUs (AMD EPYC).", "sketches of the reaction's routes from a model of springs: 4 s on 2 vCPUs (AMD EPYC).", "searches for saddles and their ends with a learned potential, and not DFT (257 atoms): 20 s on one shared H100.", "r²SCAN single point in our DFT code, 3 runs (257 atoms): 266 to 355 s each on 16 vCPUs (AMD EPYC 9755, Intel Xeon 6975P-C).", "r²SCAN relaxation of a reaction's end in our DFT code, 6 runs (257 atoms): 186 to 1,106 s each on 16 vCPUs (AMD EPYC, AMD EPYC 9755, Intel Xeon).", "r²SCAN elastic band in our DFT code (257 atoms): 3,117 s on 32 vCPUs (Intel Xeon).", "r²SCAN single point with a search for lower states in our DFT code, 3 runs (257 atoms): 20 to 22 s each on one H100.", "HSE06 relaxation in our DFT code (257 atoms): 25 s on one H200.", "HSE06 single point with a search for lower states in our DFT code (257 atoms): 46 s on one H200.", "HSE06 relaxation of a reaction's end in our DFT code, 2 runs (257 atoms): 27 to 29 s each on one H100.", "HSE06 elastic band in our DFT code (257 atoms): 367 s on one H100.", "HSE06 single point with a search for lower states in our DFT code, 3 runs (257 atoms): 53 to 64 s each on one H100.", "HISS single point with a search for lower states in our DFT code, 3 runs (257 atoms): 64 to 71 s each on one H100.", "HISS single point with a search for lower states in our DFT code (257 atoms): 120 s on one H200.", "r²SCAN displacements of hydrogen in our DFT code, 3 runs (257 atoms): 464 to 1,638 s each on 16 vCPUs (AMD EPYC, Intel Xeon)."]}